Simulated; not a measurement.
{"formula": "Fe4CoIr", "space_group": "C2/m", "property": "relaxed structure and formation energy", "method": {"name": "r²SCAN", "program": "dft", "known_error": "On magnetic metals in our tests, it missed measured formation enthalpies by 0.08 eV per atom and volumes by 2% on average. Its competing phases and elements may have used any of our builds. Put on one zero, their energies agreed within 0.13 meV per atom in nine of ten, but about one magnetic run in fifty ended in another state."}, "notes": ["A learned potential took the relaxation's first steps, and DFT finished it. No distortion of lower symmetry was looked for, except any that an order of spins or orbitals brings, so the crystal may be unstable against one.", "The values with spin–orbit coupling rest on a further run, with no atom moved and the spins started along c. All the others leave it out.", "The hull is built from a list of measured and predicted phases of these elements, in the same method. Most of those were relaxed by a learned potential and then loosely by DFT, which in a few left the potential's cell as it was.", "In our tests the cohesive energies of 22 transition metals missed by 0.4 eV per atom on average, and a compound carries its elements' errors in proportion.", "The states at the Fermi level are averaged over about 0.1 eV.", "A label such as Fe1 counts that element's sites, in the structure's order.", "The formation energy is relative to ferromagnetic bcc Fe, ferromagnetic fcc Co (lower in r²SCAN than its usual form) and fcc Ir.", "Our list of phases has no other structure of this formula, so none was compared.", "r²SCAN puts the magnetic metals Cr, Fe and Co too low in energy beside many of their compounds, so one that has been made can seem unstable, most of all where that element is among its competing phases. In our tests, the formation energies of CoSb, Co₂P, Zr₂Co, HfCo₂, FeGe, FeSi and Cr₃Si lay about 0.1 to 0.2 eV per atom above measured ones, but those of Pt's alloys with Cr or Fe (CrPt₃, FePt, FePt₃ and Fe₃Pt) lay about as far below.", "The magnetic orders were compared without spin–orbit coupling, which is strong on Ir, and can change which is lowest.", "r²SCAN can give a metal moments that are too large, or that the real one lacks, and can choose the wrong order."], "structure": {"cell": {"a": 9.274, "b": 2.893, "c": 5.783, "beta": 107.93}, "sites": [["Fe", "4i", 0.3311, 0, 0.6755], ["Fe", "4i", 0.3339, 0, 0.1578], ["Co", "2a", 0, 0, 0], ["Ir", "2c", 0, 0, 0.5]], "relaxed_in": "r²SCAN", "before_relaxation": {"source": "a calculated one from the Alexandria database", "space_group": "C2/m", "cell": {"a": 9.312, "b": 2.886, "c": 5.798, "beta": 108.02}, "sites": [["Fe", "4i", 0.329, 0, 0.674], ["Fe", "4i", 0.3321, 0, 0.1568], ["Co", "2a", 0, 0, 0], ["Ir", "2c", 0, 0, 0.5]]}}, "values": {"formation_energy_eV_per_atom": -0.169, "energy_above_hull_meV_per_atom": 13, "cohesive_energy_eV_per_atom": 5.25, "band_gap_eV": 0.0, "states_at_fermi_level_per_eV_per_atom": 0.46, "unenhanced_sommerfeld_coefficient_mJ_per_K2_per_mol_of_atoms": 1.09, "density_g_per_cm3": 10.67, "volume_Å3_per_atom": 12.3, "magnetic_order": "ferromagnetic", "kind_of_order_is_decided_in_this_method": true, "net_moment_μB_per_formula_unit": 14.35, "formation_energy_with_spin_orbit_eV_per_atom": -0.168, "band_gap_with_spin_orbit_eV": 0.0, "states_at_fermi_level_with_spin_orbit_per_eV_per_atom": 0.46, "dimensions_of_bonding": 3, "is_polar": false, "nearest_neighbours_Å": {"Fe–Fe": 2.47, "Fe–Co": 2.48, "Fe–Ir": 2.55}, "neighbours": {"Fe1": "2 Co at 2.50 Å, 9 Fe at 2.50 to 3.00 Å and 3 Ir (2 at 2.56 and 1 at 2.92 Å)", "Fe2": "9 Fe at 2.47 to 3.00 Å, 2 Co at 2.48 Å and 2 Ir at 2.55 Å [1 more Co at 2.95 Å]", "Co": "8 Fe (4 at 2.48 and 4 at 2.50 Å), 2 Ir at 2.89 Å and 2 Co at 2.89 Å", "Ir": "10 Fe (4 at 2.55, 4 at 2.56 and 2 at 2.92 Å), 2 Co at 2.89 Å and 2 Ir at 2.89 Å"}, "lowest_mixture_of_other_formulas": [{"formula": "Fe3Ir", "space_group": "P4/mmm", "share_of_atoms": 0.667, "formation_energy_eV_per_atom": -0.164, "structure_is_by_analogy": true}, {"formula": "FeCo", "space_group": "Pm-3m", "share_of_atoms": 0.333, "formation_energy_eV_per_atom": -0.219, "structure_is_from": "the Materials Project"}], "energy_above_that_mixture_meV_per_atom": 13}, "run_times": {"relaxation_and_ground_state": ["The learned potential PET-OMat, first guess at the structure, which DFT may not use (6 atoms): 11 s on 4 vCPUs (AMD EPYC).", "r²SCAN single point, 2 runs (6 atoms): 10 s (120 k-points, spin-polarised) and 14 s (756 k-points, light settings) on 4 vCPUs (AMD EPYC).", "r²SCAN single point, 34 runs (spin-polarised): from 8 s (6 atoms, 756 k-points, light settings) to 30 s (12 atoms, 378 k-points, light settings) on 16 vCPUs (AMD EPYC), summing to 8.8 min.", "r²SCAN relaxation, 3 runs (spin-polarised): from 15 s (6 atoms, 540 k-points, 6 steps) to 26 s (12 atoms, 324 k-points, 6 steps) on 16 vCPUs (AMD EPYC), summing to 62 s.", "r²SCAN single point with band energies, 2 runs (6 atoms, 1,152 k-points, bands at 401 k-points, spin-polarised): 21 s each on 16 vCPUs (AMD EPYC).", "r²SCAN single point with density of states (6 atoms, 288 k-points, 2,304-point k-mesh for the density of states, spin-polarised): 12 s on 16 vCPUs (AMD EPYC).", "r²SCAN+SOC single point with density of states (6 atoms, 288 k-points, 2,304-point k-mesh for the density of states): 38 s on 16 vCPUs (AMD EPYC).", "Together these used 3.1 vCPU-hours."]}}